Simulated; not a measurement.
{"formula": "C10H8N2S2", "space_group": "C222_1", "property": "refractive index and optical absorption", "method": {"name": "r²SCAN+rVV10 by independent particles, moved to HSE06's gap, without excitons, local fields, phonons or spin–orbit coupling", "program": "dft", "known_error": "In our tests on three crystals of molecules or rare-gas atoms the refractive index was 6 to 9% too high, partly because their relaxed cells are denser than the measured ones."}, "notes": ["Local fields, which are strong in a molecule or a molecular ion, would lower the index most along its bonds, and can halve the birefringence.", "The onsets rest on HSE06's gap, which is too narrow in such crystals, and leave out excitons, which lower a real edge and so take back much of that error, or reverse it. In our two tests, that gap lay 0.3 and 0.4 eV above the measured edge of absorption.", "Coordinates of k are in the reciprocal axes of the conventional cell.", "The remaining notes are on the crystal's structure and ground state.", "In a crystal of molecules, the gap in r²SCAN+rVV10 was typically 35 to 45% narrower than by G₀W₀ in our tests."], "structure": {"cell": {"a": 6.485, "b": 8.425, "c": 17.229}, "sites": [["C", "8c", 0.004, 0.0121, 0.1277], ["C", "8c", 0.0307, 0.1279, 0.4282], ["C", "8c", 0.1205, 0.3999, 0.9189], ["C", "8c", 0.1378, 0.4825, 0.1372], ["C", "8c", 0.1653, 0.0616, 0.6614], ["H", "8c", 0.031, 0.3621, 0.5611], ["H", "8c", 0.0012, 0.4279, 0.1619], ["H", "8c", 0.0989, 0.1863, 0.0438], ["H", "8c", 0.1596, 0.0197, 0.856], ["N", "8c", 0.2184, 0.1734, 0.4512], ["S", "8c", 0.1501, 0.2124, 0.7331]], "relaxed_in": "r²SCAN+rVV10", "starting_structure": "a measured one from the Crystallography Open Database"}, "values": {"refractive_index_at_long_wavelengths": 1.9, "electronic_permittivity": 3.59, "refractive_index_at_589_nm": 1.95, "refractive_index_at_589_nm_by_polarisation": {"along a": 2.05, "along b": 1.89, "along c": 1.92}, "birefringence_at_long_wavelengths": 0.147, "birefringence_at_589_nm": 0.154, "abbe_number": 21, "onset_of_direct_absorption_at_1_per_μm_eV": 4.58, "onset_above_band_gap_eV": 0.05, "onset_of_direct_absorption_at_10_per_μm_eV": 4.67, "direct_absorption_at_589_nm_per_μm": 0, "efficiency_of_an_ideal_solar_cell_0.5_μm_thick_by_direct_absorption_percent": 0.0}, "ground_state": {"method": "r²SCAN+rVV10", "program": "dft", "energy_above_hull_meV_per_atom": 246, "magnetic_order": "none"}, "notes_on_the_results": {"notes": ["Every transition is moved up by 0.81 eV, which makes the least direct gap 4.57 eV, as in HSE06. The band gap in HSE06 is 4.54 eV, and without phonons nothing is absorbed between the two.", "The transition across r²SCAN+rVV10's least direct gap, at the zone-boundary point k = (0, 1, 0), is weak: its Kane energy 2|p|²/m is 0.11 eV, as a mean over polarisations (0.00 along a, 0.32 along b and 0.00 along c). That is summed over the 2 transitions within about 0.03 eV of the lowest. The first transition at that point whose mean Kane energy is 1 eV or more lies 0.23 eV higher. But absorption is strong just above that gap, so the transition across the least direct gap doesn't describe the edge.", "The polarisations' onsets lie close together: their spread, from where one reaches 1 per μm to where all do, is 0.03 eV.", "Up to 12 eV, the mean ε₂, smoothed by 0.1 eV, has 5 peaks, of which the lowest in energy and the most prominent are 6.4 at 5.4 eV, 2.8 at 7.2 eV, 2.3 at 9.2 eV and 3.2 at 10.7 eV."]}, "run_times": {"this_property": ["HSE06 single point with band energies (44 atoms, 16 k-points, bands at 5 k-points): 22 s on 16 vCPUs (AMD EPYC).", "r²SCAN+rVV10 single point with independent-particle optics (44 atoms, 48 k-points, 24-point k-mesh for the optics, 181 bands, k·p interpolation between the k-points): 41 s on 16 vCPUs (AMD EPYC).", "r²SCAN+rVV10 single point with independent-particle optics (44 atoms, 48 k-points, 1 k-point for the optics, 69 empty bands): 23 s on 16 vCPUs (AMD EPYC).", "Together these used 23 vCPU-minutes."]}}